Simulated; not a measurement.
{"formula": "Dy2O3", "space_group": "Ia-3", "property": "a dopant's or impurity's charge states, levels and formation energy", "of": {"defect": "interstitial Pd"}, "series": ["Guests between the atoms in Dy2O3 (Ia-3)", "Pd between the atoms in different crystals"], "results": {"r²SCAN": {"method": {"name": "r²SCAN supercell at one k-point, searched from several starting structures in PBEsol, corrected for its size, and set against HSE06's band edges, with the energies of the states that are stable or nearly so from a larger supercell of 160 atoms", "program": "VASP 6.6.1 for the supercells and the alignment of the band edges, and our DFT code for the host's permittivities, gap in HSE06 and competing phases, with our own scripts for the search, the relaxations and the size correction", "known_error": "As it's run here, against 10 measured levels of interstitials (all in Si or Ge), this method was 0.08 eV off on average, or 7% of the gap (18% at worst), where guessing mid-gap is 27% off. Any that it didn't find in the gap (2) count as at its edge. That passed our mark. As it's run here, against 33 measured levels of 4d and 5d metals on a site (21 in Si or Ge), this method was 0.18 eV off on average, or 14% of the gap (35% at worst), and mostly too high, where guessing mid-gap is 26% off. Any that it didn't find in the gap (5) count as at its edge. That passed our mark. The tests of the method as it's run here weren't blind: the calculation, and our rules for which values count, were refined after results on those cases had been seen, though nothing was fitted to them. Formation energies were checked only for 8 interstitial 3d metals in Si, and were 0.43 eV (16%) from measured ones on average, and mostly too low.", "formation_energies": "They are VASP's, all lowered by 0.20 eV, which is our DFT code's difference from it on single points at a charge of +1, each with its own elements. That is because VASP's PAW files here are lighter. For these runs in our DFT code, VASP's structures were stretched evenly by 0.67% in length, to its own lattice for this crystal. At a charge of −2 the shifted energy still lies about 0.14 eV above our DFT code's."}, "values": {"host_band_gap_in_HSE06_eV": 5.45, "stable_charges": [4, 3, 2, 1, 0, -2], "further_charges_may_be_stable": true, "transition_levels": [{"charges": "+4/+3", "above_valence_band_eV": 0.8, "below_conduction_band_eV": 4.66}, {"charges": "+3/+2", "above_valence_band_eV": 1.22, "below_conduction_band_eV": 4.23}, {"charges": "+2/+1", "above_valence_band_eV": 2.15, "below_conduction_band_eV": 3.3}, {"charges": "+1/0", "above_valence_band_eV": 2.85, "below_conduction_band_eV": 2.6}, {"charges": "0/-2", "above_valence_band_eV": 4.66, "below_conduction_band_eV": 0.79}], "formation_energy_with_fermi_level_at_valence_band_top_eV": {"+4": -3.51, "+3": -2.71, "+2": -1.49, "+1": 0.66, "0": 3.51, "-1": 8.7, "-2": 12.83}, "formation_energy_with_fermi_level_in_mid_gap_eV": 3.38, "growth_for_these_energies": {"favours_the_defect": "most", "chemical_potentials_from_elements_at_0_K_eV": {"Pd": 0.0}, "in_equilibrium_with": ["elemental Pd"]}, "unpaired_electrons": {"+4": 0, "+3": 1, "+2": null, "+1": 1, "0": 0, "-2": 0}, "capture_of_a_carrier": {"charge_before": 0, "captures": "hole", "zero_phonon_line_eV": 2.85, "relaxation_energy_eV": 1.68, "mean_phonon_energy_meV": null, "huang_rhys_factor": null, "classical_barrier_to_nonradiative_capture_eV": null, "emission_peak_if_radiative_eV": 1.18, "emission_width_at_300_K_eV": null}}, "bader_charges": {"method": "Bader's partition of r²SCAN's density in our DFT code, on VASP's structures and spins, in units of e. They are usually much smaller than formal charges. For these runs in our DFT code, VASP's structures were stretched evenly by 0.67% in length, to its own lattice for this crystal.", "by_the_cell's_charge": {"+4": {"guest": 1.21, "nearest_neighbours": [{"element": "O", "count": 6, "mean_charge": -1.2, "in_the_perfect_crystal": -1.44}]}, "+3": {"guest": 0.94, "nearest_neighbours": [{"element": "O", "count": 6, "mean_charge": -1.26, "in_the_perfect_crystal": -1.44}]}, "+2": {"guest": 0.7, "nearest_neighbours": [{"element": "O", "count": 6, "mean_charge": -1.33, "in_the_perfect_crystal": -1.44}]}, "+1": {"guest": 0.36, "nearest_neighbours": [{"element": "O", "count": 6, "mean_charge": -1.37, "in_the_perfect_crystal": -1.44}]}, "0": {"guest": -0.1, "nearest_neighbours": [{"element": "O", "count": 2, "mean_charge": -1.31, "in_the_perfect_crystal": -1.44}]}, "−2": {"guest": -0.95, "nearest_neighbours": [{"element": "Dy", "count": 3, "mean_charge": 1.99, "in_the_perfect_crystal": 2.16}, {"element": "O", "count": 2, "mean_charge": -1.39, "in_the_perfect_crystal": -1.44}]}}}, "second_code": {"method": "Our DFT code repeated the stable states in r²SCAN as single points on VASP's structures and spins, with its own PAW files and its own energies of the elements. It then searched each for a lower electronic state, with the spin free and the atoms held. The structures, the band edges, any change in a larger supercell and any hydrogen-like estimate are taken from the first calculation, so those aren't checked. For these runs in our DFT code, VASP's structures were stretched evenly by 0.67% in length, to its own lattice for this crystal.", "levels_above_valence_band": {"(+4/+3)": {"VASP_eV": 0.8, "dft_eV": 0.81, "difference_as_percent_of_the_gap": 0.2}, "(+3/+2)": {"VASP_eV": 1.22, "dft_eV": 1.2, "difference_as_percent_of_the_gap": -0.4}, "(+2/+1)": {"VASP_eV": 2.15, "dft_eV": 2.11, "difference_as_percent_of_the_gap": -0.8}, "(+1/0)": {"VASP_eV": 2.85, "dft_eV": 2.81, "difference_as_percent_of_the_gap": -0.7}, "(0/−2)": {"VASP_eV": 4.66, "dft_eV": 4.61, "difference_as_percent_of_the_gap": -0.9}}, "formation_energy_from_the_elements_in_mid_gap": {"VASP_eV": 3.58, "dft_eV": 3.38, "difference_as_percent": -5.4}, "search_by_charge": {"+4": "It found no state more than 0.05 eV lower.", "+3": "It found no state more than 0.05 eV lower.", "+2": "It found no state more than 0.05 eV lower.", "+1": "It found no state more than 0.05 eV lower.", "0": "It found no state more than 0.05 eV lower.", "−2": "It found no state more than 0.05 eV lower."}}, "g0w0": {"method": "Our DFT code ran G₀W₀ from r²SCAN, without spin–orbit coupling, on the host's own cell, with a k-mesh of 2×2×2, and on the defect's closed shells, with the supercell's 80 sites and one k-point. A closed shell's quasiparticle gives the level with the atoms held, and our own code corrects that for the cell's size, taking its charge as a point. VASP's energy of the relaxation that follows is added where an electron leaves, and subtracted where one arrives. A level that takes several electrons at once is the mean of its steps. These levels weren't converged in the cell's size or checked against measurements, and a d or f level can depend strongly on the functional from which G₀W₀ starts.", "host's_gap_eV": 5.9, "levels": {"(+4/+3)": {"r²SCAN's_level_as_percent_of_HSE06's_gap": 15, "G₀W₀'s_level_above_its_valence_band_eV": 0.78, "as_percent_of_its_gap": 13, "steps": [{"from_charge": 4, "to_charge": 3, "G₀W₀'s_level_with_the_atoms_held_eV": 2.23, "r²SCAN's_relaxation_energy_eV": 1.33, "change_in_a_larger_supercell_eV": -0.12}]}, "(+1/0)": {"r²SCAN's_level_as_percent_of_HSE06's_gap": 52, "G₀W₀'s_level_above_its_valence_band_eV": 2.95, "as_percent_of_its_gap": 50, "steps": [{"from_charge": 0, "to_charge": 1, "G₀W₀'s_level_with_the_atoms_held_eV": 1.29, "r²SCAN's_relaxation_energy_eV": 1.68, "change_in_a_larger_supercell_eV": -0.02}]}}}}, "HSE06": {"method": {"name": "HSE06 supercell at one k-point, with the atoms relaxed from where r²SCAN left them after a search in PBEsol, and corrected for its size, with r²SCAN's changes of energy in a larger supercell of 160 atoms", "program": "Our DFT code, after the semilocal runs in VASP 6.6.1, with our own scripts for the search, the relaxations and the size correction", "known_error": "As it's run here, against 9 measured levels of interstitials (all in Si or Ge), this method was 0.13 eV off on average, or 12% of the gap (28% at worst), where guessing mid-gap is 26% off. Any that it didn't find in the gap (2) count as at its edge. That missed our pass mark, since it lacked over a fifth of the levels. It gave no value for 1 more. As it's run here, against 33 measured levels of 4d and 5d metals on a site (21 in Si or Ge), this method was 0.12 eV off on average, or 10% of the gap (32% at worst), and mostly too high, where guessing mid-gap is 26% off. Any that it didn't find in the gap (6) count as at its edge. That passed our mark. The tests of the method as it's run here weren't blind: the calculation, and our rules for which values count, were refined after results on those cases had been seen, though nothing was fitted to them."}, "values": {"host_band_gap_eV": 5.46, "stable_charges": [4, 3, 2, 1, 0, -2], "further_charges_may_be_stable": true, "transition_levels": [{"charges": "+4/+3", "above_valence_band_eV": 0.63, "below_conduction_band_eV": 4.83}, {"charges": "+3/+2", "above_valence_band_eV": 1.02, "below_conduction_band_eV": 4.44}, {"charges": "+2/+1", "above_valence_band_eV": 1.97, "below_conduction_band_eV": 3.49}, {"charges": "+1/0", "above_valence_band_eV": 2.95, "below_conduction_band_eV": 2.51}, {"charges": "0/-2", "above_valence_band_eV": 4.73, "below_conduction_band_eV": 0.73}], "capture_of_a_carrier": {"charge_before": 0, "captures": "hole", "zero_phonon_line_eV": 2.95, "relaxation_energy_eV": 1.9, "mean_phonon_energy_meV": null, "huang_rhys_factor": null, "classical_barrier_to_nonradiative_capture_eV": null, "emission_peak_if_radiative_eV": 1.05, "emission_width_at_300_K_eV": null}}}, "DD-RSH-CAM": {"method": {"name": "DD-RSH-CAM supercell at one k-point, with the atoms relaxed from where r²SCAN left them after a search in PBEsol, and corrected for its size, with r²SCAN's changes of energy in a larger supercell of 160 atoms", "program": "Our DFT code, after the semilocal runs in VASP 6.6.1, with our own scripts for the search, the relaxations and the size correction", "known_error": "As it's run here, against 9 measured levels of interstitials (all in Si or Ge), this method was 0.23 eV off on average, or 20% of the gap (54% at worst), and mostly too high, where guessing mid-gap is 26% off. Any that it didn't find in the gap (2) count as at its edge. That missed our pass mark, since it lacked over a fifth of the levels. It gave no value for 1 more. As it's run here, against 31 measured levels of 4d and 5d metals on a site (21 in Si or Ge), this method was 0.17 eV off on average, or 13% of the gap (32% at worst), and mostly too high, where guessing mid-gap is 25% off. Any that it didn't find in the gap (6) count as at its edge. That passed our mark. It gave no value for 2 more. The tests of the method as it's run here weren't blind: the calculation, and our rules for which values count, were refined after results on those cases had been seen, though nothing was fitted to them."}, "values": {"host_band_gap_eV": 6.73, "stable_charges": [4, 3, 2, 1, 0, -2], "further_charges_may_be_stable": true, "transition_levels": [{"charges": "+4/+3", "above_valence_band_eV": 1.37, "below_conduction_band_eV": 5.36}, {"charges": "+3/+2", "above_valence_band_eV": 1.61, "below_conduction_band_eV": 5.11}, {"charges": "+2/+1", "above_valence_band_eV": 2.9, "below_conduction_band_eV": 3.83}, {"charges": "+1/0", "above_valence_band_eV": 4.13, "below_conduction_band_eV": 2.6}, {"charges": "0/-2", "above_valence_band_eV": 5.71, "below_conduction_band_eV": 1.01}], "capture_of_a_carrier": {"charge_before": 2, "captures": "electron", "zero_phonon_line_eV": 3.83, "relaxation_energy_eV": 1.36, "mean_phonon_energy_meV": 61, "huang_rhys_factor": 22.4, "classical_barrier_to_nonradiative_capture_eV": 1.12, "emission_peak_if_radiative_eV": 2.47, "emission_width_at_300_K_eV": 0.75}}}}, "agreement": "The functionals r²SCAN, HSE06 and DD-RSH-CAM agree that this defect can turn positive (a donor level) or negative (an acceptor level), and that it is stable at a charge of +4, +3, +2, +1, 0 and −2. A level counts here however deep it is, and needn't dope the crystal. Further charges may be stable in each. Of the levels that can be compared, (+1/0) differs most: r²SCAN, HSE06 and DD-RSH-CAM put it 52%, 54% and 61% of the way up their gaps, and differ by 9% of the gap. These results aren't independent: the hybrids start from r²SCAN's structures and spins, or from each other's, and try no other charge, and r²SCAN takes HSE06's band edges.", "formation_energy_from_the_elements_in_mid_gap": {"about": "The guest comes from its element at 0 K, and any atom that it replaces returns to its own, so no compound limits their chemical potentials. The Fermi level is in the middle of HSE06's gap, and each method has its own lowest charge there. The elements have r²SCAN's structures and magnetic orders in each method, but for weak moments and moves worth under 0.05 eV, and any change that r²SCAN found in a larger supercell is added in each. Unless it's noted otherwise, the r²SCAN and rev-vdW-DF2 values are VASP's, shifted by our DFT code's difference from it on single points in r²SCAN. The HSE06 value comes from the same code and supercells as its levels, with no dispersion forces. The rev-vdW-DF2 value comes from single points in VASP on r²SCAN's structures and spins, at each charge within 0.5 eV of the lowest in r²SCAN. HSE06's and rev-vdW-DF2's formation energies haven't been checked against measurements. The charge in mid-gap is +1 in r²SCAN, 0 in rev-vdW-DF2.", "r²SCAN": {"program": "VASP, shifted towards our DFT code", "charge": 1, "energy_eV": 3.38}, "HSE06": {"no_value": "It isn't settled in this method."}, "rev-vdW-DF2": {"program": "VASP, shifted towards our DFT code", "charge": 0, "energy_eV": 3.4}, "agreement": {"on_the_sign": "they agree", "spread_eV": 0.02, "spread_as_percent_of_the_mean_size": 1}}, "explaining_quantities": {"about": "These are for the first supercell, and the charges that came out stable, except those whose energy is only an estimate. Each functional relaxes from the last one's structure, and stops once it's predicted to gain under 8 meV more (16 in r²SCAN, after its first step), so distances may be a few hundredths of an Å off its own minimum, or still the last one's. One k-point can split bonds that should be equal, by as much as 6% for a soft centre in a narrow gap, and so a splitting of that size doesn't show a real distortion. A guest's move off its site may be false too. Orbitals are Kohn–Sham ones at the supercell's one k-point, which misses the band edges, and count from that functional's own valence-band top with no correction for the cell's charge, so they aren't transition levels. The nearest atoms needn't all be bonded.", "host_band_edges_on_r²SCAN's_structure_with_the_mean_potentials_aligned": {"r²SCAN": {"valence_band_top_eV": 0.0, "conduction_band_bottom_eV": 4.52}, "HSE06": {"valence_band_top_eV": -0.75, "conduction_band_bottom_eV": 4.7}}, "host_static_permittivity_in_r²SCAN_principal_values": [12.7, 12.7, 12.7], "r²SCAN": {"moments_and_shares": "within VASP's atomic spheres", "by_charge": {"+4": {"nearest_atoms_Å": {"O": [2.06, 2.06, 2.06, 2.06, 2.06, 2.06]}, "largest_move_of_a_host_atom_Å": 0.32, "the_cell's_moment_μB": 0, "highest_filled_orbital": {"eV": -0.17, "percent_on_the_guest": 0}, "lowest_empty_orbital": {"eV": 1.59, "percent_on_the_guest": 48}}, "+3": {"no_atom_moved_in_this_functional": true, "nearest_atoms_Å": {"O": [2.08, 2.08, 2.09, 2.09, 2.33, 2.33]}, "largest_move_of_a_host_atom_Å": 0.29, "the_cell's_moment_μB": 1, "moment_on_the_guest_μB": 0.48, "highest_filled_orbital": {"eV": 0.42, "percent_on_the_guest": 40}, "lowest_empty_orbital": {"eV": 1.51, "percent_on_the_guest": 50}}, "+2": {"is_settled": false, "no_atom_moved_in_this_functional": true, "nearest_atoms_Å": {"O": [2.26, 2.26, 2.27, 2.27, 2.27, 2.27], "Dy": [2.83, 2.83, 2.83, 2.83, 2.83, 2.83]}, "largest_move_of_a_host_atom_Å": 0.16, "the_cell's_moment_μB": 2, "moment_on_the_guest_μB": 1.09, "highest_filled_orbital": {"eV": 0.6, "percent_on_the_guest": 42}, "lowest_empty_orbital": {"eV": 2.05, "percent_on_the_guest": 58}}, "+1": {"no_atom_moved_in_this_functional": true, "nearest_atoms_Å": {"O": [2.27, 2.27, 2.27, 2.27, 2.52, 2.52], "Dy": [2.78, 2.78, 2.78, 2.78, 2.81, 2.81]}, "largest_move_of_a_host_atom_Å": 0.17, "the_cell's_moment_μB": 1, "moment_on_the_guest_μB": 0.65, "highest_filled_orbital": {"eV": 1.54, "percent_on_the_guest": 60}, "lowest_empty_orbital": {"eV": 2.67, "percent_on_the_guest": 65}}, "0": {"nearest_atoms_Å": {"O": [2.0, 2.0, 2.64], "Dy": [2.54]}, "largest_move_of_a_host_atom_Å": 0.34, "the_cell's_moment_μB": 0, "highest_filled_orbital": {"eV": 1.27, "percent_on_the_guest": 57}, "lowest_empty_orbital": {"eV": 4.9, "percent_on_the_guest": 8}}, "-2": {"nearest_atoms_Å": {"O": [2.32, 2.34], "Dy": [2.53, 2.53, 2.79]}, "largest_move_of_a_host_atom_Å": 2.36, "the_cell's_moment_μB": 0, "highest_filled_orbital": {"eV": 2.89, "percent_on_the_guest": 31}, "lowest_empty_orbital": {"eV": 4.91, "percent_on_the_guest": 7}}}}, "HSE06": {"moments_and_shares": "Hirshfeld's and Voronoi's, in our DFT code", "by_charge": {"+4": {"nearest_atoms_Å": {"O": [2.03, 2.03, 2.03, 2.03, 2.03, 2.03]}, "largest_move_of_a_host_atom_Å": 0.35, "the_cell's_moment_μB": 0, "highest_filled_orbital": {"eV": -0.17, "percent_on_the_guest": 0}, "lowest_empty_orbital": {"eV": 2.96, "percent_on_the_guest": 42}}, "+3": {"nearest_atoms_Å": {"O": [2.06, 2.06, 2.07, 2.07, 2.31, 2.31]}, "largest_move_of_a_host_atom_Å": 0.31, "the_cell's_moment_μB": 1, "moment_on_the_guest_μB": 0.5, "highest_filled_orbital": {"eV": 0.4, "percent_on_the_guest": 31}, "lowest_empty_orbital": {"eV": 2.78, "percent_on_the_guest": 48}}, "+2": {"nearest_atoms_Å": {"O": [2.25, 2.25, 2.25, 2.25, 2.25, 2.25]}, "largest_move_of_a_host_atom_Å": 0.17, "the_cell's_moment_μB": 2, "moment_on_the_guest_μB": 1.15, "highest_filled_orbital": {"eV": 0.58, "percent_on_the_guest": 32}, "lowest_empty_orbital": {"eV": 3.45, "percent_on_the_guest": 56}}, "+1": {"nearest_atoms_Å": {"O": [2.26, 2.26, 2.26, 2.26, 2.5, 2.5], "Dy": [2.78, 2.78, 2.79, 2.79, 2.81, 2.81]}, "largest_move_of_a_host_atom_Å": 0.15, "the_cell's_moment_μB": 1, "moment_on_the_guest_μB": 0.67, "highest_filled_orbital": {"eV": 1.43, "percent_on_the_guest": 51}, "lowest_empty_orbital": {"eV": 4.19, "percent_on_the_guest": 64}}, "0": {"nearest_atoms_Å": {"O": [1.99, 1.99, 2.63], "Dy": [2.55]}, "largest_move_of_a_host_atom_Å": 0.32, "the_cell's_moment_μB": 0, "highest_filled_orbital": {"eV": 1.41, "percent_on_the_guest": 55}, "lowest_empty_orbital": {"eV": 5.87, "percent_on_the_guest": 4}}, "-2": {"nearest_atoms_Å": {"O": [2.29, 2.31], "Dy": [2.53, 2.54, 2.8]}, "largest_move_of_a_host_atom_Å": 2.36, "the_cell's_moment_μB": 0, "highest_filled_orbital": {"eV": 3.43, "percent_on_the_guest": 35}, "lowest_empty_orbital": {"eV": 5.87, "percent_on_the_guest": 6}}}}, "DD-RSH-CAM": {"moments_and_shares": "Hirshfeld's and Voronoi's, in our DFT code", "by_charge": {"+4": {"nearest_atoms_Å": {"O": [2.01, 2.01, 2.01, 2.01, 2.01, 2.01]}, "largest_move_of_a_host_atom_Å": 0.37, "the_cell's_moment_μB": 0, "highest_filled_orbital": {"eV": -0.17, "percent_on_the_guest": 0}, "lowest_empty_orbital": {"eV": 4.68, "percent_on_the_guest": 43}}, "+3": {"nearest_atoms_Å": {"O": [2.04, 2.04, 2.04, 2.04, 2.29, 2.29]}, "largest_move_of_a_host_atom_Å": 0.34, "the_cell's_moment_μB": 1, "moment_on_the_guest_μB": 0.55, "highest_filled_orbital": {"eV": 0.23, "percent_on_the_guest": 25}, "lowest_empty_orbital": {"eV": 4.59, "percent_on_the_guest": 50}}, "+2": {"nearest_atoms_Å": {"O": [2.23, 2.23, 2.23, 2.23, 2.23, 2.23]}, "largest_move_of_a_host_atom_Å": 0.16, "the_cell's_moment_μB": 2, "moment_on_the_guest_μB": 1.24, "highest_filled_orbital": {"eV": 0.31, "percent_on_the_guest": 24}, "lowest_empty_orbital": {"eV": 5.41, "percent_on_the_guest": 59}}, "+1": {"nearest_atoms_Å": {"O": [2.26, 2.26, 2.26, 2.26, 2.49, 2.49], "Dy": [2.78, 2.78, 2.78, 2.78, 2.81, 2.81]}, "largest_move_of_a_host_atom_Å": 0.14, "the_cell's_moment_μB": 1, "moment_on_the_guest_μB": 0.73, "highest_filled_orbital": {"eV": 1.36, "percent_on_the_guest": 47}, "lowest_empty_orbital": {"eV": 6.35, "percent_on_the_guest": 66}}, "0": {"nearest_atoms_Å": {"O": [1.99, 1.99, 2.62], "Dy": [2.56]}, "largest_move_of_a_host_atom_Å": 0.3, "the_cell's_moment_μB": 0, "highest_filled_orbital": {"eV": 1.7, "percent_on_the_guest": 56}, "lowest_empty_orbital": {"eV": 7.18, "percent_on_the_guest": 3}}, "-2": {"nearest_atoms_Å": {"O": [2.28, 2.31], "Dy": [2.54, 2.54, 2.81]}, "largest_move_of_a_host_atom_Å": 2.37, "the_cell's_moment_μB": 0, "highest_filled_orbital": {"eV": 4.03, "percent_on_the_guest": 35}, "lowest_empty_orbital": {"eV": 7.2, "percent_on_the_guest": 3}}}}}, "structure": {"host": {"relaxed_in": "r²SCAN", "relaxed_by": "VASP 6.6.1", "cell": {"a": 10.599}, "sites": [["Dy", "8a", 0, 0, 0], ["Dy", "24d", 0.2823, 0, 0.25], ["O", "48e", 0.0986, 0.1412, 0.6295]], "starting_structure": "a calculated one from the Materials Project"}, "defect_in_r²SCAN": {"supercell_vectors_Å": [[0.0, 0.0, -10.599], [0.0, 10.599, 0.0], [10.599, 0.0, 0.0]], "the_16_nearest_atoms_from_the_guest_by_charge_Å": {"+4": [["O", 1.37, 0.95, 1.21], ["O", 1.21, -1.37, -0.95], ["O", -1.37, -0.95, -1.21], ["O", 0.95, 1.21, -1.37], ["O", -1.21, 1.38, 0.95], ["O", -0.95, -1.21, 1.38], ["Dy", -0.3, -2.88, -0.02], ["Dy", 0.3, 2.88, 0.02], ["Dy", 0.02, -0.3, -2.88], ["Dy", 2.88, 0.02, -0.3], ["Dy", -2.89, -0.02, 0.3], ["Dy", -0.02, 0.3, 2.89], ["O", -3.74, 1.14, -1.31], ["O", 3.74, -1.14, 1.31], ["O", -1.31, 3.74, -1.14], ["O", 1.31, -3.74, 1.14]], "+3": [["O", 0.98, 1.21, -1.38], ["O", -0.98, -1.21, 1.38], ["O", -1.19, 1.4, 0.99], ["O", 1.19, -1.4, -0.99], ["O", 1.55, 1.14, 1.31], ["O", -1.55, -1.14, -1.31], ["Dy", 0.04, 0.34, 2.83], ["Dy", -0.04, -0.34, -2.83], ["Dy", 2.83, 0.04, -0.28], ["Dy", -2.84, -0.04, 0.28], ["Dy", 0.33, 2.85, 0.04], ["Dy", -0.33, -2.85, -0.04], ["O", -1.29, 3.72, -1.14], ["O", 1.29, -3.72, 1.13], ["O", -1.15, 1.29, -3.73], ["O", 1.15, -1.29, 3.73]], "+2, not settled": [["O", -1.52, -1.1, -1.27], ["O", 1.52, 1.1, 1.27], ["O", 1.1, 1.27, -1.52], ["O", -1.1, -1.27, 1.52], ["O", -1.27, 1.52, 1.1], ["O", 1.27, -1.52, -1.1], ["Dy", -0.01, 0.33, 2.81], ["Dy", 0.01, -0.33, -2.81], ["Dy", 0.33, 2.81, 0.01], ["Dy", 2.81, 0.01, -0.33], ["Dy", -2.81, -0.01, 0.33], ["Dy", -0.33, -2.81, -0.01], ["O", -1.29, 3.72, -1.15], ["O", -1.15, 1.29, -3.72], ["O", 1.15, -1.29, 3.72], ["O", -3.72, 1.15, -1.29]], "+1": [["O", 1.23, -1.54, -1.12], ["O", -1.23, 1.54, 1.12], ["O", 1.11, 1.26, -1.52], ["O", -1.11, -1.26, 1.52], ["O", -1.72, -1.24, -1.35], ["O", 1.72, 1.24, 1.35], ["Dy", 0.06, 0.37, 2.75], ["Dy", -0.06, -0.37, -2.75], ["Dy", 2.77, 0.04, -0.3], ["Dy", -2.77, -0.04, 0.3], ["Dy", -0.38, -2.78, -0.03], ["Dy", 0.38, 2.78, 0.03], ["O", 1.27, -3.69, 1.14], ["O", -1.27, 3.7, -1.14], ["O", -1.16, 1.27, -3.71], ["O", 1.16, -1.27, 3.71]], "0": [["O", 0.68, -1.28, -1.39], ["O", 0.67, 1.29, 1.38], ["Dy", 2.54, 0.0, -0.01], ["O", -1.74, -1.52, 1.29], ["O", -1.74, 1.53, -1.3], ["Dy", -0.71, 0.05, 2.74], ["Dy", -0.71, -0.04, -2.75], ["Dy", -0.7, -2.74, -0.37], ["Dy", -0.7, 2.75, 0.36], ["Dy", -2.98, 0.0, 0.0], ["O", -2.21, 1.4, 1.62], ["O", -2.21, -1.39, -1.63], ["O", 3.19, -1.37, 1.62], ["O", 3.19, 1.38, -1.63], ["O", 0.82, -1.35, 3.67], ["O", 0.82, 1.35, -3.68]], "-2": [["O", -0.1, 1.96, 1.23], ["O", 1.94, -0.54, 1.19], ["Dy", 0.93, -2.32, -0.41], ["Dy", -2.3, 0.93, -0.49], ["Dy", 0.75, 0.67, -2.6], ["Dy", 0.78, 0.62, 2.76], ["O", 2.1, -1.02, -1.87], ["O", -0.7, 2.27, -1.86], ["O", 2.25, 1.96, -1.39], ["O", -3.15, -0.59, 0.87], ["Dy", 0.7, 3.28, -0.33], ["Dy", 3.36, 0.3, -0.3], ["O", -0.55, -3.18, 1.19], ["O", -3.07, -0.56, -1.81], ["Dy", -2.16, -1.97, 2.24], ["O", -0.6, -0.99, 3.55]]}}}, "notes": {"on all the methods": ["Charges from +4 to −2 were calculated, in a supercell of 80 atoms whose images lie 10.6 Å apart. There, at one mean-value k-point, away from Γ, VASP relaxed 212 defect structures with PBEsol, and then, with r²SCAN, the best at each charge that the defect held. A relaxation stops, often at its first step in the second functional, once it is predicted to gain under 4 meV more in the first or 8 meV in the second (16 after its first step), and that gain is counted. One that runs out of steps may have up to 50 meV left. The size correction (after Kumagai and Oba) uses a static permittivity of 12.7. Of the structures in PBEsol, 168 began from random places, at charges of +4, +3, +2, +1, 0, −1 and −2, and one of these came to no usable end. An earlier best structure at each such charge was also relaxed further in PBEsol, towards a tolerance of 0.2 meV. Where PBEsol left other forms near the best there, the lowest few were relaxed in r²SCAN too. Last, six in PBEsol began from the best structure of a nearby charge. That stage, with its finds carried to nearby charges, lowered the first supercell's own state by 0.09 eV at −1 and 1.06 eV at −2.", "No charge more positive than +4 was calculated, though it may reach one, so a level may be missing, and the formation energy too high.", "Only its likeliest places and some random ones were calculated, so a lower one may have been missed.", "A guest that takes a host atom's site, and leaves that atom between the others, can count as this defect too, but the search often misses such forms. The values aren't compared with those of the two as separate defects, which may cost less.", "Only the nearest neighbours are listed, so longer bonds may be left out.", "Every value leaves out spin–orbit coupling, which in r²SCAN narrows the host's gap by 0.02 eV (0%).", "The host was relaxed with its symmetry kept. On a coarser k-mesh that both codes took, VASP's gap with the supercell's PAW files differs from our DFT code's in HSE06 by +0.041 eV (+0.7%), and in DD-RSH-CAM by +0.044 eV (+0.7%). The conduction-band bottom is set by our DFT code's gap, so depths below it from VASP's cells would change by as much against VASP's own.", "DD-RSH-CAM's share of exact exchange comes from the electronic permittivity in r²SCAN, and wasn't made self-consistent. Fitted to the screening in the random-phase approximation on r²SCAN's bands, its inverse range is 1.41 Å⁻¹.", "The search can still miss a lower structure. In 91 settled defects of a random sample, twelve further random starting structures at each charge that they held lowered the least energy at some Fermi level by over 0.1 eV in 11, in r²SCAN's first supercell. The median of those falls was 0.4 eV (17% of the gap), and the largest 1.9 eV. Counting unstable charges too, 27 of 424 states fell by over 0.1 eV. This record's search had one more round than was tested there, and how often that still misses a structure wasn't measured.", "Our DFT code ran the hybrids, and any G₀W₀, on VASP's lattice, where its own r²SCAN has this crystal under a pressure of 3.3 GPa. ", "At a charge of −1, the search's last stage replaced its earlier state, for a gain of under 0.5 eV. That earlier state could still be the lower in a larger supercell or a hybrid.", "To scale any error here, 0.1 eV is 1.8% of this crystal's gap in HSE06. The tests and other runs of ours that the methods' notes cite mostly used earlier builds of the programs."], "on r²SCAN": ["Aligned by the mean electrostatic potential, HSE06's valence-band top lies 0.75 eV below r²SCAN's, and its conduction-band bottom 0.18 eV above r²SCAN's, whose gap is 4.52 eV with the supercell's settings. The 4f electrons of Dy are held in the core, so any band edge, level or trapping that they would bring is left out. Unless it is said below, a deep level stays put while those edges move, so its depth changes by that edge's shift.", "With r²SCAN, VASP also relaxed the states that are stable or nearly so in a larger supercell, of 160 atoms whose images lie 15.0 Å apart, and corrected them likewise. That changed their energies by +0.18 eV at +4, +0.05 eV at +3, +0.01 eV at +2, 0.00 eV at +1, −0.02 eV at 0, −0.02 eV at −1 and −0.06 eV at −2. The results include those changes, while the structures and the relaxation that follows a capture are the first cell's. Any other charge takes the change of the nearest one that was repeated. Counting from the valence-band top, the first cell alone gave (+4/+3) at 0.92 eV; (+3/+2) at 1.27 eV; (+2/+1) at 2.16 eV; (+1/0) at 2.87 eV; (0/−2) at 4.68 eV. A still larger cell might move (+4/+3) by up to as much again, either way.", "The level (0/−2) takes more than one electron at once (negative U), and there the charge −1 lies 0.53 eV higher.", "At a charge of +2, with two unpaired electrons and 51% of the atoms' spin on one Pd, it has 6 O at 2.26 Å. At a charge of +1, with one unpaired electron and 58% of the atoms' spin on one Pd, it has 6 O at 2.27 to 2.52 Å. At a charge of +3, with one unpaired electron and 46% of the atoms' spin on one Pd, it has 6 O at 2.08 to 2.33 Å. At a charge of +4, it has 6 O at 2.06 Å. At a charge of 0, it has 2 O at 2.00 Å.", "At a charge of 0 the defect can capture a hole from the valence-band top, which frees 2.85 eV. The atoms then rearrange, by 34.4 amu^½ Å in mass-weighted distance, and give 1.68 eV to phonons, so the emission peaks at 1.18 eV. Of that relaxation, 0.32 eV is the correction for the cell's size, mostly for the ions' polarisation beyond it. The motion and its forces are only those within the cell. An atom moves by 1.5 Å or more, even to the nearest copy of the final structure. Any error in HSE06's gap passes into these energies. So this capture's relaxation probably includes a step from one well to another, which one pair of parabolas doesn't describe, and no phonon energy, Huang–Rhys factor, barrier or width is given. This isn't the light of a transition within Pd's own d or f shells, which wasn't calculated. The hole is taken from its band's edge, though by this method it first traps itself in this crystal, by 0.48 eV, which would lower the zero-phonon line by as much. In our tests of an earlier version of this method in GaN, emission peaks were 0.15 to 0.9 eV too low, or 4 to 26% of its gap.", "Where Pd has a partly filled d or f shell, its levels are less sure, since r²SCAN misplaces such a shell. The spin isn't settled, since in the first supercell, with no unpaired electrons the charge of +2 lies only about 0.08 eV higher than with two.", "With the Fermi level less than 0.90 eV above the valence-band top its energy is below zero, so it would form until it had pushed the Fermi level back.", "The size correction reaches 2.8 eV in the first supercell, so the energy at a charge of +4 and +3 is less sure. Its structure at a charge of −2 isn't described here, and may differ by bonds that are broken or made. HSE06 often makes so wide a gap too narrow, by a few tenths of an eV or, in the widest, by over 2 eV, so levels may lie further from one edge or both than is given, and one just inside the true gap may be missed. The edges' error also passes into the formation energies of charged states, and of those with a shallow or localised carrier.", "The chemical potentials rest on energies at 0 K in r²SCAN, by our DFT code, of the elements, the host and any competing phases, each relaxed within its symmetry and searched for lower magnetic states in small cells. Those phases were picked from lists of known and predicted crystals by earlier calculations and learned potentials' estimates, so one may have been missed. Unmeasured cells that seem to be only the host with a little of the guest weren't counted.", "In our DFT code's runs too the 4f electrons of Dy were held in the core, which can put a potential that is counted from the metal some tenths of an eV off."], "on HSE06": ["Our DFT code then relaxed the perfect cell and eight of the defect's structures in HSE06, on the same lattice. The perfect cell's atoms hardly moved. The valence-band top and the gap of 5.46 eV are HSE06's by our DFT code for the crystal's own cell, whose atoms were relaxed likewise, but on a k-mesh and with its symmetry kept. That widened the gap by 0.01 eV. The 4f electrons of Dy are held in the core, so any band edge, level or trapping that they would bring is left out.", "At each structure's end our DFT code searched for a lower electronic state, with the net spin free. The atoms were held in that search, so it can miss a state that is lower only once they have moved. For the states that count it found none more than 0.03 eV lower.", "With r²SCAN, VASP also relaxed the states that are stable or nearly so in a larger supercell, of 160 atoms whose images lie 15.0 Å apart, and corrected them likewise. That changed their energies by +0.18 eV at +4, +0.05 eV at +3, +0.01 eV at +2, 0.00 eV at +1, −0.02 eV at 0, −0.02 eV at −1 and −0.06 eV at −2. HSE06 wasn't run in that cell, and its energies at those charges are given the same changes. A still larger cell might move a level by up to as much again, either way. Any other charge takes the change of the nearest one that was repeated.", "As the Fermi level rises through the gap, the defect's charge goes from +4 to +3, then +2, then +1, then 0, then −2. (+4/+3) lies 0.63 eV above the valence-band top and 4.83 eV below the conduction-band bottom. (+3/+2) lies 1.02 eV above the valence-band top and 4.44 eV below the conduction-band bottom. (+2/+1) lies 1.97 eV above the valence-band top and 3.49 eV below the conduction-band bottom. (+1/0) lies 2.95 eV above the valence-band top and 2.51 eV below the conduction-band bottom. (0/−2) lies 4.73 eV above the valence-band top and 0.73 eV below the conduction-band bottom. It takes more than one electron at once (negative U), and there the charge −1 lies 0.45 eV higher.", "Counting from the valence-band top, the study from r²SCAN's energies, in HSE06's gap of 5.45 eV on r²SCAN's structure, has (+4/+3) at 0.79 eV; (+3/+2) at 1.22 eV; (+2/+1) at 2.15 eV; (+1/0) at 2.85 eV; (0/−2) at 4.66 eV.", "At a charge of +2, with two unpaired electrons and 56% of the atoms' spin on one Pd, it has 6 O at 2.25 Å. At a charge of +3, with one unpaired electron and 49% of the atoms' spin on one Pd, it has 6 O at 2.06 to 2.31 Å. At a charge of +1, with one unpaired electron and 63% of the atoms' spin on one Pd, it has 6 O at 2.26 to 2.50 Å. At a charge of +4, it has 6 O at 2.03 Å. At a charge of 0, it has 2 O at 1.99 Å.", "The defect's own relaxation in HSE06 gained 0.04 eV at +4, 0.03 eV at +3, 0.02 eV at +2, 0.01 eV at +1, 0.01 eV at 0, 0.01 eV at −1 and 0.02 eV at −2.", "At a charge of 0 the defect can capture a hole from the valence-band top, which frees 2.95 eV. The atoms then rearrange, by 34.5 amu^½ Å in mass-weighted distance, and give 1.90 eV to phonons, so the emission peaks at 1.05 eV. Of that relaxation, 0.34 eV is the correction for the cell's size, mostly for the ions' polarisation beyond it. The motion and its forces are only those within the cell. An atom moves by 1.5 Å or more, even to the nearest copy of the final structure. Any error in HSE06's gap passes into these energies. So this capture's relaxation probably includes a step from one well to another, which one pair of parabolas doesn't describe, and no phonon energy, Huang–Rhys factor, barrier or width is given. This isn't the light of a transition within Pd's own d or f shells, which wasn't calculated. This hybrid's light, as it's calculated here, wasn't checked against measurement.", "Where Pd has a partly filled d or f shell, its levels are less sure, since its starting structures and spins come from semilocal functionals, and a hybrid too can misplace such a shell.", "HSE06 often makes so wide a gap too narrow, by a few tenths of an eV or, in the widest, by over 2 eV, so levels may lie further from one edge or both than is given, and one just inside the true gap may be missed."], "on DD-RSH-CAM": ["Our DFT code then relaxed the perfect cell and eight of the defect's structures in DD-RSH-CAM, on the same lattice. The perfect cell's atoms hardly moved. The valence-band top and the gap of 6.73 eV are DD-RSH-CAM's by our DFT code for the crystal's own cell, whose atoms were relaxed likewise, but on a k-mesh and with its symmetry kept. That narrowed the gap by 0.01 eV. The 4f electrons of Dy are held in the core, so any band edge, level or trapping that they would bring is left out. DD-RSH-CAM's share of exact exchange falls from 100% at short range to 25% at long range, which is the inverse of the crystal's electronic permittivity, and is half way between at 0.3 Å.", "At each structure's end our DFT code searched for a lower electronic state, with the net spin free. The atoms were held in that search, so it can miss a state that is lower only once they have moved. For the states that count it found none more than 0.03 eV lower.", "With r²SCAN, VASP also relaxed the states that are stable or nearly so in a larger supercell, of 160 atoms whose images lie 15.0 Å apart, and corrected them likewise. That changed their energies by +0.18 eV at +4, +0.05 eV at +3, +0.01 eV at +2, 0.00 eV at +1, −0.02 eV at 0, −0.02 eV at −1 and −0.06 eV at −2. DD-RSH-CAM wasn't run in that cell, and its energies at those charges are given the same changes. A still larger cell might move a level by up to as much again, either way. Any other charge takes the change of the nearest one that was repeated.", "As the Fermi level rises through the gap, the defect's charge goes from +4 to +3, then +2, then +1, then 0, then −2. (+4/+3) lies 1.37 eV above the valence-band top and 5.36 eV below the conduction-band bottom. (+3/+2) lies 1.61 eV above the valence-band top and 5.11 eV below the conduction-band bottom. (+2/+1) lies 2.90 eV above the valence-band top and 3.83 eV below the conduction-band bottom. (+1/0) lies 4.13 eV above the valence-band top and 2.60 eV below the conduction-band bottom. (0/−2) lies 5.71 eV above the valence-band top and 1.01 eV below the conduction-band bottom. It takes more than one electron at once (negative U), and there the charge −1 lies 0.42 eV higher.", "Counting from the valence-band top, the study from r²SCAN's energies, in HSE06's gap of 5.5 eV, has (+4/+3) at 0.79 eV; (+3/+2) at 1.22 eV; (+2/+1) at 2.15 eV; (+1/0) at 2.85 eV; (0/−2) at 4.66 eV. That puts (+4/+3) 4.66 eV, (+3/+2) 4.23 eV, (+2/+1) 3.30 eV, (+1/0) 2.60 eV and (0/−2) 0.79 eV below HSE06's conduction-band bottom.", "At a charge of +2, with two unpaired electrons and 58% of the atoms' spin on one Pd, it has 6 O at 2.23 Å. At a charge of +3, with one unpaired electron and 52% of the atoms' spin on one Pd, it has 6 O at 2.04 to 2.29 Å. At a charge of +1, with one unpaired electron and 65% of the atoms' spin on one Pd, it has 6 O at 2.26 to 2.49 Å. At a charge of +4, it has 6 O at 2.01 Å. At a charge of 0, it has 2 O at 1.99 Å.", "The defect's own relaxation in DD-RSH-CAM gained 0.14 eV at +4, 0.08 eV at +3, 0.05 eV at +2, 0.02 eV at +1, 0.02 eV at 0, 0.02 eV at −1 and 0.02 eV at −2.", "At a charge of +2 the defect can capture an electron from the conduction-band bottom, which frees 3.83 eV. The atoms then move, by 3.3 amu^½ Å in mass-weighted distance, and give 1.36 eV to phonons, so the emission peaks at 2.47 eV. Of that relaxation, 0.33 eV is the correction for the cell's size, mostly for the ions' polarisation beyond it. The motion and its forces are only those within the cell. By the forces that set off that motion, the phonons' mean energy is 61 meV, and so the Huang–Rhys factor is 22. That makes the band 0.68 eV wide at half its height in the cold, and 0.75 eV at 300 K. The two states' parabolas cross 1.1 eV up, which is the classical barrier to capture without light. Any error in DD-RSH-CAM's gap passes into these energies. Stiff modes rule the phonons' mean energy, so the Huang–Rhys factor is a lower bound. This isn't the light of a transition within Pd's own d or f shells, which wasn't calculated. This hybrid's light, as it's calculated here, wasn't checked against measurement.", "Where Pd has a partly filled d or f shell, its levels are less sure, since its starting structures and spins come from semilocal functionals, and a hybrid too can misplace such a shell.", "In our tests on oxides of Zn, Cd or main-group metals, DD-RSH-CAM's gap was usually wider than the measured one, in nine of them by 0.7 eV on average. So this gap may be too wide, and levels may lie nearer one edge or both than is given."]}, "run_times": ["HSE06 single point, with a search for lower states, in our DFT code, 2 runs (80 to 81 atoms): 390 to 1,861 s each on 8 vCPUs (AMD EPYC, Intel Xeon).", "HSE06 relaxation, with a search for lower states, in our DFT code, 10 runs (80 to 81 atoms): 262 to 1,956 s each on 8 vCPUs (AMD EPYC, Intel Xeon).", "HSE06 band edges of the host in our DFT code (40 atoms): 62 s on 16 vCPUs (AMD EPYC).", "HSE06 relaxation of the host's own cell in our DFT code (40 atoms): 125 s on 8 vCPUs (AMD EPYC).", "HSE06 band edges of the host in our DFT code (40 atoms): 200 s on 8 vCPUs (Intel Xeon).", "DD-RSH-CAM single point, with a search for lower states, in our DFT code, 2 runs (80 to 81 atoms): 574 to 3,826 s each on 8 vCPUs (AMD EPYC, Intel Xeon).", "DD-RSH-CAM relaxation, with a search for lower states, in our DFT code, 9 runs (80 to 81 atoms): 232 to 3,635 s each on 8 vCPUs (AMD EPYC, Intel Xeon).", "DD-RSH-CAM band edges of the host in our DFT code (40 atoms): 78 s on 16 vCPUs (AMD EPYC).", "DD-RSH-CAM relaxation of the host's own cell in our DFT code (40 atoms): 244 s on 8 vCPUs (AMD EPYC).", "DD-RSH-CAM band edges of the host in our DFT code (40 atoms): 572 s on 8 vCPUs (Intel Xeon).", "HSE06 single point of a reference in our DFT code (1 atoms): 21 s on 8 vCPUs (AMD EPYC).", "r²SCAN single point, with a search for lower states, in our DFT code, 7 runs (80 to 81 atoms): 59 to 389 s each on 8 vCPUs (AMD EPYC, Intel Xeon).", "r²SCAN single point of a reference in our DFT code (1 atoms): 3 s on 8 vCPUs (AMD EPYC).", "G₀W₀ of the host in our DFT code (40 atoms): 27 s on 16 vCPUs (Intel Xeon).", "G₀W₀ of a doped supercell in our DFT code, 2 runs (81 atoms): 108 to 117 s each on 16 vCPUs (AMD EPYC)."]}